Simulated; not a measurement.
{"formula": "Sb2S3", "space_group": "C2/m", "property": "point defect", "of": {"defect": "interstitial Sb"}, "method": {"name": "DD-RSH-CAM supercell at one k-point, with the atoms held where r²SCAN+rVV10 left them after a search in PBEsol, and corrected for its size", "program": "Our DFT code for the hybrid's energies, with VASP 6.6.1 for the search and the defect's orbitals, our DFT code for the band gap and the permittivities, and pydefect 0.10.1 for the correction", "known_error": "This sort of defect wasn't checked systematically, but donors' levels deeper than 0.1 eV were 0.4 eV from measured ones on average, and anion vacancies' 0.2 eV. Those checks against measurement, and any on this hybrid's levels in the notes, took its energies from VASP, and weren't repeated with our DFT code's, which are used here."}, "notes": ["Charges from +3 to +1 were calculated, in a supercell of 50 atoms whose images lie 11.2 Å apart. There, at one mean-value k-point, away from Γ, VASP relaxed 14 defect structures with PBEsol, and then, with r²SCAN+rVV10, the best at each charge that the defect held. A relaxation stops, often at its first step in the second functional, once it is predicted to gain under 4 meV more in the first or 8 meV in the second, and that gain is counted. One that runs out of steps may have up to 50 meV left. The size correction (after Kumagai and Oba) uses a static permittivity of 9 to 70 by axis.", "Only its likeliest places were calculated, so a lower one may have been missed. Only the nearest neighbours are listed, so longer bonds may be left out.", "The remaining notes are on the crystal's structure and ground state.", "The gap in r²SCAN+rVV10 is typically 20 to 30% too narrow, by our tests."], "caution": "Some of these results are doubtful; see the notes after them.", "structure": {"cell": {"a": 13.762, "b": 3.805, "c": 11.176, "beta": 80.95}, "sites": [["Sb", "4i", 0.1284, 0, 0.4894], ["Sb", "4i", 0.2847, 0, 0.8319], ["S", "4i", 0.1342, 0, 1.0729], ["S", "4i", 0.2925, 0, 0.3682], ["S", "4i", 0.4263, 0, 0.6556]], "relaxed_in": "r²SCAN+rVV10", "starting_structure": "a guess, made by putting other elements into a known structure and scaling its cell"}, "values": {"host_band_gap_eV": 1.75, "stable_charges": null, "transition_levels": [{"charges": "+3/+1", "above_valence_band_eV": 1.05, "below_conduction_band_eV": 0.7}, {"charges": "+1/0", "above_valence_band_eV": null, "below_conduction_band_eV": null}]}, "ground_state": {"method": "r²SCAN+rVV10", "program": "our DFT code", "energy_above_hull_meV_per_atom": 50, "magnetic_order": "none"}, "notes_on_the_results": {"notes": ["VASP then ran DD-RSH-CAM on three of the defect's structures and on the perfect cell, with the atoms held. Those are the states that were stable in r²SCAN or might become so, and the hybrid hasn't tested any other charge. The valence-band top is the perfect cell's highest level, moved by r²SCAN's step from its k-point to the true top, and the gap of 1.7 eV is DD-RSH-CAM's by our DFT code. These values leave out spin–orbit coupling, which narrows the ground state's gap by 0.04 eV. DD-RSH-CAM's share of exact exchange falls from 100% at short range to 12% at long range, which is the inverse of the crystal's electronic permittivity, and is half way between at 0.4 Å. Our DFT code then ran each of VASP's DD-RSH-CAM supercells again, with its own PAW files, starting from VASP's spins, and sought no other spin. The hybrid's energies and forces, the potentials for its size corrections and the perfect cell's levels are all our DFT code's. VASP's runs give only the shapes and heights of the defect's orbitals, which decide whether a state counts, and the atoms' shares of the spin.", "The study in r²SCAN has these doubts. No charge more negative than +1 was calculated. The defect may rearrange again to take more carriers, so which of those are stable isn't known. The hybrid ran only on its structures, so a level beside a charge of 0 isn't settled here either.", "As the Fermi level rises through the gap, the defect's charge seems to go from +3 to +1, then 0. (+3/+1) lies 1.05 eV above the valence-band top and 0.70 eV below the conduction-band bottom. It takes more than one electron at once (negative U), and there the charge +2 lies 0.49 eV higher. (+1/0) is shallow: no supercell had that charge, and a hydrogen-like model with a calculated band mass of 0.3 free-electron masses binds it by under 0.01 eV. No negative state was found to be stable in the gap.", "Counting from the valence-band top, the study from r²SCAN+rVV10's energies, in HSE06's gap of 1.6 eV, has (+3/+1) at 0.89 eV; (+1/0) shallow, under 0.01 eV from the conduction-band bottom by a hydrogen-like model. That puts (+3/+1) 0.72 eV below HSE06's conduction-band bottom. Not all of that study's levels are settled.", "At a charge of +3, it has 3 S at 2.47 to 2.53 Å. At a charge of +1, it has 2 S at 2.43 to 2.55 Å and 1 Sb at 2.87 Å, and one S atom has moved 1.8 Å off its site.", "No run was made at a charge of 0, so a deeper state there isn't ruled out. No run was made at a negative charge, since the search stops where PBEsol shows no level of the defect's own for more electrons, so such a state isn't ruled out. The search stops at a charge of +3, though the defect has more electrons to lose. So a level may be missing where the Fermi level is low.", "The remaining notes are on the crystal's structure and ground state.", "The crystal's relaxation moved far from the starting structure.", "Started from a learned potential's guess instead, DFT relaxes the crystal into another form, with space group C2/m and 26.08 Å³ per atom, which is 12 meV per atom lower.", "The crystal lies 50 meV per atom above another structure of this formula, one from the Materials Project in space group Pnma."]}, "run_times": {"this_property": ["Our DFT code, r²SCAN DFPT permittivity and Born charges with their ground state (10 atoms, 96 k-points, further k-points of its own for the field's response): 35 s on 16 vCPUs (AMD EPYC).", "Our DFT code, RPA@r²SCAN dielectric matrix at one q-point with its ground state (10 atoms, 3 k-points, 1,206 empty bands, 150 eV screening cutoff): 23 s on 16 vCPUs (AMD EPYC).", "Our DFT code, DD-RSH-CAM single point (10 atoms, 60 k-points): 94 s on 16 vCPUs (Intel Xeon).", "Our DFT code, DD-RSH-CAM's screened stand-in single point with band energies (10 atoms, 60 k-points, bands at 3 k-points): 2.7 min on 16 vCPUs (AMD EPYC).", "Our DFT code, r²SCAN single point, 2 runs (10 atoms): 7 s (36 k-points) and 14 s (144 k-points) on 4 vCPUs (AMD EPYC).", "Our DFT code, r²SCAN single point with band energies (10 atoms, 36 k-points, bands at 98 k-points): 6 s on 16 vCPUs (AMD EPYC).", "Our DFT code, r²SCAN single point with band energies, 2 runs (10 atoms, 36 k-points): 9 s (bands at 15 k-points) and 12 s (bands at 31 k-points) on 4 vCPUs (AMD EPYC).", "Our DFT code, HSE06 single point with band energies (10 atoms, 60 k-points, bands at 3 k-points): 2.5 min on 16 vCPUs (AMD EPYC).", "Our DFT code, r²SCAN single point with band energies (10 atoms, 96 k-points, bands at 4 k-points): 12 s on 4 vCPUs (Intel Xeon).", "Our DFT code, r²SCAN DFPT Γ-point phonons, permittivity and Born charges with their ground state (10 atoms, 96 k-points, further k-points of its own for the field's response): 47 s on 16 vCPUs (AMD EPYC).", "Our DFT code, r²SCAN DFPT Γ-point phonons with their ground state (10 atoms, 405 k-points): 82 s on 16 vCPUs (AMD EPYC).", "pydefect, finite-size charge corrections, 23 runs: 2 to 6 s each on 4 vCPUs (AMD EPYC), summing to 64 s.", "Our DFT code, DD-RSH-CAM single point of a supercell, 4 runs (1 k-point): from 74 s (50 atoms) to 7.1 min (51 atoms, spin-polarised) on 4 vCPUs (Intel Xeon), summing to 17 min.", "Its runs, timed or not, include those on the perfect crystal, and the semilocal search for the defect's structures."]}}